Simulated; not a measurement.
{"formula": "Mg4Ni2In3", "space_group": "C2/m", "property": "electric field gradients and quadrupole couplings", "method": {"name": "r²SCAN", "program": "our DFT code", "known_error": "In our tests on 74 crystals, 83 quadrupole couplings of various elements lay typically 10% from the measured ones, and within 25% four times in five, though small ones can be far off."}, "notes": ["The gradients are for atoms at rest. Vzz is the tensor's principal value of largest size. A coupling is the size of eQVzz/h, for the isotope's tabulated quadrupole moment Q (Stone, IAEA, INDC(NDS)-0833, 2021). A site's number counts its element's sites in the structure's order.", "Spin–orbit coupling is left out, which can move the gradients at and beside In. In our tests it moved some heavy elements' by next to nothing, and Bi's in Bi₂Se₃ by over half.", "The gradient at Ni is less sure than the known error says. In our repeats of gradients over 0.3 × 10²¹ V/m² that passed our other checks, our DFT code's and VASP's sizes differed by over a quarter at 17 of 48 sites of Ni and 12 of 44 of Ir, against 4% of all others."], "caution": "Some of these results are doubtful; see the notes after them.", "values": {"sites": {"Mg1": {"Vzz_1e21_V_per_m2": -0.95, "asymmetry": 0.76, "isotope": "25Mg", "quadrupole_coupling_size_MHz": 4.57, "highest_NQR_line_MHz": 1.26}, "Mg2": {"Vzz_1e21_V_per_m2": -1.26, "asymmetry": 0.06, "isotope": "25Mg", "quadrupole_coupling_size_MHz": 6.05, "highest_NQR_line_MHz": 1.81}, "Ni": {"Vzz_1e21_V_per_m2": 0.78, "asymmetry": 0.52, "isotope": "61Ni", "quadrupole_coupling_size_MHz": 3.05, "highest_NQR_line_MHz": 1.59}, "In1": {"Vzz_1e21_V_per_m2": 20.1, "asymmetry": 0.86, "Vzz_axis": "at 87° to its shortest bond (to Ni)", "isotope": "115In", "quadrupole_coupling_size_MHz": 376, "highest_NQR_line_MHz": 58.7}, "In2": {"Vzz_1e21_V_per_m2": 17.3, "asymmetry": 0.4, "Vzz_axis": "at 79° to its shortest bond (to Ni)", "isotope": "115In", "quadrupole_coupling_size_MHz": 322, "highest_NQR_line_MHz": 53.0}}}, "structure": {"cell": {"a": 13.8, "b": 4.384, "c": 5.723, "beta": 97.47}, "sites": [["Mg", "4i", 0.217, 0, 0.1685], ["Mg", "4i", 0.4167, 0, 0.6485], ["Ni", "4i", 0.4054, 0, 0.1076], ["In", "2a", 0, 0, 0], ["In", "4i", 0.145, 0, 0.6603]], "relaxed_in": "r²SCAN", "starting_structure": "a calculated one from the Alexandria database"}, "ground_state": {"method": "r²SCAN", "program": "our DFT code", "energy_above_hull_meV_per_atom": 25, "magnetic_order": "none"}, "notes_on_the_results": {"notes": ["By Löwdin's projections, In1's p orbital along the axis of Vzz holds 0.85 electrons, and the two across it 1.01 each on average; In2's p orbital along the axis of Vzz holds 0.90 electrons, and the two across it 1.10 each on average. These counts move charge from anions to cations, so they compare only between sites with like neighbours, and to about 0.03 electron. In our tests an imbalance of under 0.2 electron followed the gradient poorly.", "At Mg1, Mg2 and Ni, a coarser mesh of k-points may change the gradient by up to a quarter, or by 0.04 × 10²¹ V/m² where it is small.", "Where the asymmetry is near 1, Vzz's sign and axis say little."]}, "run_times": {"this_property": ["Our DFT code, r²SCAN single point with electric field gradients, 2 runs (9 atoms): 22 s (1,152 k-points) and 40 s (2,520 k-points) on 16 vCPUs (AMD EPYC).", "Our DFT code, r²SCAN single point (9 atoms, 576 k-points): 18 s on 16 vCPUs (AMD EPYC).", "Together these used 21 vCPU-minutes."]}}